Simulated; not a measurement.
{"formula": "HgCdSe2", "space_group": "P-4m2", "property": "spin–orbit splittings at the band edges", "method": {"name": "r²SCAN with spin–orbit coupling", "program": "dft", "known_error": "In our tests on 11 semiconductors with no atom heavier than tellurium, r²SCAN's split-off energies were typically 5% under the measured ones (in Carrier and Wei, arXiv:cond-mat/0403409), while its gaps are usually too narrow, and its spin splittings have had only one test against measurement (Sakano et al., arXiv:1205.3005)."}, "notes": ["The bands, and so the gap, were made self-consistent with spin–orbit coupling, with no atom moved.", "The ground state's gap with the coupling is from another run, whose band edges were sought in another way.", "The remaining notes are on the crystal's structure and ground state.", "With spin–orbit coupling a gap in r²SCAN+rVV10 is usually too narrow, so it needn't be nearer the real one than the gap without."], "caution": "Some of these results are doubtful; see the notes after them.", "structure": {"cell": {"a": 4.336, "c": 6.105}, "sites": [["Hg", "1a", 0, 0, 0], ["Cd", "1c", 0.5, 0.5, 0.5], ["Se", "2g", 0, 0.5, 0.2529]], "relaxed_in": "r²SCAN+rVV10", "starting_structure": "a calculated one from the Materials Project"}, "values": {"r²SCAN_gap_without_the_coupling_eV": 0.18, "r²SCAN_gap_with_the_coupling_eV": 0.09, "valence_top_at": "Γ", "conduction_bottom_at": "Γ", "valence_spin_splitting_meV": 5, "conduction_spin_splitting_meV": 5, "conduction_spin_splitting_coefficient_α_eV_Å": 0.94}, "ground_state": {"method": "r²SCAN+rVV10", "program": "dft", "energy_above_hull_meV_per_atom": 17, "magnetic_order": "none"}, "notes_on_the_results": {"notes": ["In so narrow a gap the coupling may have inverted the bands, which this calculation doesn't check.", "r²SCAN's gap with the coupling, 0.09 eV, is well under HSE06's with spin–orbit coupling, 0.52, which can make the spin splittings many times too large.", "Without the coupling, the valence edge at Γ has three levels within 17 meV. With it, the second pair of levels there lies 5.7 meV lower than the first, and the third 293 meV lower. The closest fit to one threefold level has a split-off energy of 290 meV. That doesn't count as a value, since the coupling may have carried them past the other edge.", "Without the coupling, the conduction edge isn't a threefold level that lies clear of the other bands, so it gets no split-off energy.", "Spins at the valence edge: the band's two branches lie 4.8 meV apart. At Γ another level lies only 5.7 meV away, so no one linear coefficient describes it. In the directions that were tried, a step of 0.004 Å⁻¹ parts the two levels nearest the gap as an α of up to 0.73 eV Å would, which doesn't count.", "Spins at the conduction edge: the band's two branches lie 5.3 meV apart. Near Γ they part by 2αk, with a linear coefficient α of 0.94 eV Å across [0 0 1] and next to nothing along it. The spins turn the opposite way to k as k goes round the point, in Dresselhaus's pattern. Their component along any one axis makes up at most 50% of their squared length, with each direction of k weighted by its splitting squared. Rashba's pattern makes up 0% of the spins' squared length, with the same weights.", "The remaining notes are on the crystal's structure and ground state.", "In r²SCAN+rVV10, a gap as narrow as this crystal's is often half the real one, or less."]}, "run_times": {"this_property": ["r²SCAN single point, 2 runs (4 atoms): 6 s (72 k-points) and 9 s (360 k-points) on 4 vCPUs (AMD EPYC).", "r²SCAN single point with band energies, 3 runs (4 atoms, 245 k-points): from 7 s (bands at 3 k-points) to 15 s (bands at 123 k-points) on 4 vCPUs (AMD EPYC), summing to 30 s.", "r²SCAN+SOC single point with band energies (4 atoms, 150 k-points, with a search for the band edges over many further k-points): 12 s on 16 vCPUs (AMD EPYC).", "Together these used 6.2 vCPU-minutes."]}}